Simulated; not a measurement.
{"formula": "Rb2LiNpCl6", "space_group": "C2/m", "property": "magnetic ground state among collinear orders", "method": {"name": "r²SCAN+U (U = 1 eV on Np)", "program": "dft", "known_error": "Our tests don't give its error for the magnetic order of a compound of Np or Pu, and it can choose the wrong order, or give one to a crystal that really has none."}, "notes": ["The moments are spins alone, and a site's is that within a sphere whose radius is about 0.4 of its atom's shortest bond.", "The values with spin–orbit coupling rest on a further run, with no atom moved and the spins started along c. All the others leave it out. A small change in an actinide's spin doesn't show that the coupling matters little.", "The moments on neptunium are the spins alone, without the orbital moment, which opposes the spin and is usually as large or larger. The real moments on neptunium, and their order, may be quite different, or they may vanish.", "With spin–orbit coupling a gap in r²SCAN+U is usually too narrow, so it needn't be nearer the real one than the gap without."], "caution": "Some of these results are doubtful; see the notes after them.", "values": {"magnetic_order": "ferromagnetic", "kind_of_order_is_decided_in_this_method": false, "net_moment_μB_per_formula_unit": 4.0, "magnetisation_T": 0.16, "site_moments_μB": {"Np": 3.69}, "with_spin_orbit": {"sizes_of_spin_moments_μB": {"Np": 3.56}, "net_spin_moment_μB_per_formula_unit": 3.88}, "without_it_on_the_same_k_points": {"sizes_of_spin_moments_μB": {"Np": 3.69}, "net_spin_moment_μB_per_formula_unit": 4.0}, "list_of_orders": [{"order": "parallel spins", "energy_meV_per_magnetic_atom": 0}, {"order": "spins opposed in half of the Np–Np pairs at 7.43 Å, none at 7.45 Å and all at 7.49 Å", "energy_meV_per_magnetic_atom": 0.0}, {"order": "spins opposed in half of the Np–Np pairs at 7.43 Å, all at 7.45 Å and none at 7.49 Å", "energy_meV_per_magnetic_atom": 0.1}, {"order": "spins opposed in half of the Np–Np pairs at 7.43 Å, all at 7.45 Å and all at 7.49 Å", "energy_meV_per_magnetic_atom": 0.1}, {"order": "spins opposed in all of the Np–Np pairs at 7.43 Å, none at 7.45 Å and none at 7.49 Å", "energy_meV_per_magnetic_atom": 0.1}]}, "structure": {"cell": {"a": 12.847, "b": 7.451, "c": 7.492, "beta": 125.65}, "sites": [["Rb", "4i", 0.2505, 0, 0.7574], ["Li", "2a", 0, 0, 0], ["Np", "2d", 0, 0.5, 0.5], ["Cl", "4i", 0.2418, 0, 0.3064], ["Cl", "8j", 0.0343, 0.2421, 0.7897]], "relaxed_in": "r²SCAN+U (U = 1 eV on Np)", "starting_structure": "a calculated one from the Alexandria database"}, "ground_state": {"method": "r²SCAN+U", "program": "dft", "energy_above_hull_meV_per_atom": 37}, "notes_on_the_results": {"notes": ["By their coarse meshes of k-points, the list's energies can be several meV off.", "The crystal's relaxation moved far from the starting structure.", "The crystal's relaxation began in space group Fm-3m with 10 atoms in the primitive cell, and didn't keep that symmetry.", "The magnetic order is undecided, since the lowest states are too close to rank with confidence. One of them has opposed spins and no net moment, and the values are for another. The spins lie 7.4 Å or more apart and hardly couple, so they would be paramagnetic at all but the lowest temperatures.", "This is the lowest state found from six collinear starts. The list's distances and energies, per Np, are from rougher runs with fewer k-points, on the structure relaxed from parallel spins. With the full k-points, and relaxed only where that promised a gain, the best other state lies 0.1 meV per Np higher.", "The electrons with a U may settle in several states, and this is the lowest that a search found in this cell. The orbitals with a U have less symmetry than the starting structure, and the atoms were free to follow. An order of f orbitals can distort a crystal far more here than it really does."]}}